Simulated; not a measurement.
{"formula": "Mo3Si", "space_group": "Pm-3n", "property": "the elastic constants, and the bulk, shear and Young's moduli, in a hybrid", "method": {"name": "small strains in a hybrid, starting from the crystal as relaxed in HSEsol", "program": "dft", "run_in": "HSEsol", "as_run": ["The DFT code strained the relaxed crystal in HSEsol. Its stresses are corrected for a coarse k-mesh by runs of r²SCAN. r²SCAN has next to no gap there, so that correction is rough."], "in_general": "The crystal is strained slightly along each independent direction, in the hybrid that relaxed it and its own magnetic order. Each cell's atoms are relaxed on a coarse k-mesh, and r²SCAN's change of stress on a fine one corrects for that, except in a magnetic or correlated insulator, or where a strain nearly closes r²SCAN's gap. The moduli are Hill's means at 0 K. The DFT code relaxes the crystal and each strained cell's atoms, and gives the stresses. Our own scripts combine them and fit the constants.", "caveats": ["Those differ slightly, which adds to the error of any difference between the runs, and can by itself fail a check."]}, "caution": "Some of these results are doubtful; see the notes after them.", "structure": {"cell": {"a": 4.829}, "sites": [["Mo", "6c", 0.25, 0, 0.5], ["Si", "2a", 0, 0, 0]], "relaxed_in": "HSEsol", "starting_structure": "a measured one from the Crystallography Open Database"}, "values": {"bulk_modulus_in_GPa": 295, "shear_modulus_in_GPa": 157, "Young's_modulus_in_GPa": 399}, "notes_on_the_results": {"notes": ["The DFT code strained the relaxed crystal in HSEsol. Its stresses are corrected for a coarse k-mesh by runs of r²SCAN. r²SCAN has next to no gap there, so that correction is rough.", "Elastic constants in GPa (atoms relaxed under strains of about 2%): C₁₁ = 556, C₁₂ = 164, C₄₄ = 135.", "A polycrystal, by Hill's mean: bulk modulus 295 GPa, shear modulus 157 GPa, Young's modulus 399 GPa, Poisson's ratio 0.27.", "With 128 k-points on the coarse mesh in place of 125, the bulk and shear moduli are 297 and 159 GPa, and single strains' stiffnesses move by up to 2%.", "Held at the hybrid's lattice and not its own, and with its atoms relaxed, r²SCAN gives a bulk modulus of 306 GPa and a shear modulus of 155 GPa."], "on_the_method": {"caveats": ["With 128 k-points on the coarse mesh in place of 125, the bulk and shear moduli are 297 and 159 GPa, and single strains' stiffnesses move by up to 2%."]}}, "run_times": {"this_calculation": ["r²SCAN relaxation in a fixed cell for the elastic constants, 3 runs (8 atoms, 14×14×14 k-mesh): from 11 s (1 step) to 89 s (4 steps) on 16 vCPUs, summing to 2.2 min.", "HSEsol relaxation in a fixed cell for the elastic constants, 2 runs (8 atoms, 5×5×5 k-mesh, 5 steps): 2.4 to 2.5 min each on 16 vCPUs (Intel Xeon).", "r²SCAN single point for the elastic constants, 4 runs (8 atoms): from 5 s to 10 s (both of those: 128 k-points) on 4 vCPUs, summing to 31 s.", "r²SCAN single point for the elastic constants, 2 runs (8 atoms, 14×14×14 k-mesh): 19 s each on 16 vCPUs (Intel Xeon).", "HSEsol single point for the elastic constants, 2 runs (8 atoms, 128 k-points): 32 to 49 s each on 16 vCPUs (Intel Xeon).", "Together these used 2.5 vCPU-hours."]}}